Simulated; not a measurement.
{"formula": "YMg3Ag4", "space_group": "P4/mmm", "property": "optical response and colour of a metal", "method": {"name": "r²SCAN", "program": "dft", "known_error": "In our tests on 21 metals, its reflectance near 633 nm missed the measured one by 4 percentage points in the median, but by 19 to 28 in copper, TiN and AuAl₂, and in an earlier test by 38 in VN."}, "notes": ["The spectrum is that of independent particles, without local fields or spin–orbit coupling. The free electrons' damping isn't calculated, but taken as 0.1 eV. The transitions between bands are smeared by 0.1 eV, and their lifetimes, which would smooth peaks and dips, are left out.", "A reflectance is a flat surface's at normal incidence, and the colour is that of its mirror reflection in daylight. They and ε are means over polarisations. The film is free-standing and has that mean ε, and the sunlight is AM1.5G. The sphere is far smaller than the wavelength, and a value for a range is a mean over photon energy.", "r²SCAN puts the filled d bands of Ag too high, so any transitions from them begin too low, in a true metal by some tenths of an eV.", "The lowest plasmon is taken as the first energy at which ε₁ rises through zero with an ε₂ under 2, or under 5 if that zero is sharp. The strongest peak of energy loss can lie far higher. Over 8 eV ε₁ often grazes zero, so the plasmon can be many eV wide, and another zero could have counted. Its energy hasn't been tested against measurement."], "values": {"unscreened_plasma_energy_of_free_electrons_eV": 5.97, "least_unscreened_plasma_energy_over_polarisations_eV": 5.75, "polarisation_of_plasmon_and_onset": "none, as they are those of the mean ε", "lowest_plasmon_eV": 9.35, "interband_onset_eV": null, "reflectance_percent": {"450 nm": 64, "550 nm": 73, "633 nm": 74, "650 nm": 73}, "permittivity_at_633_nm": {"ε1": -15, "ε2": 15}, "interband_ε2": {"0.5 eV": 93, "0.75 eV": 48, "1 eV": 24, "1.25 eV": 17, "1.5 eV": 13, "2 eV": 14, "3 eV": 6.0, "5 eV": 5.9}, "plasmonic_quality_−ε1/ε2_at_633_nm": 0.95, "colour_CIELAB": {"L*": 88, "a*": -1, "b*": 7, "C*": 7}, "sunlight_absorbed_by_an_opaque_piece_percent": 25, "daylight_through_a_10_nm_film_percent": 33, "width_of_hyperbolic_range_eV": 0.0, "absorption_of_a_small_sphere_in_water_um2_per_um3": {"400 to 700 nm": 24, "700 to 1350 nm": 4.0}, "mean_interband_ε2_from_800_to_2500_nm": 34}, "structure": {"cell": {"a": 4.784, "c": 6.908}, "sites": [["Y", "1a", 0, 0, 0], ["Mg", "1b", 0, 0, 0.5], ["Mg", "1c", 0.5, 0.5, 0], ["Mg", "1d", 0.5, 0.5, 0.5], ["Ag", "4i", 0, 0.5, 0.2699]], "relaxed_in": "r²SCAN", "starting_structure": "a calculated one from the Alexandria database"}, "ground_state": {"method": "r²SCAN", "program": "dft", "energy_above_hull_meV_per_atom": 38, "magnetic_order": "none"}, "notes_on_the_results": {"notes": ["The free electrons' plasma energy is 5.97 eV (5.7 across c and 6.4 along c). With the transitions between bands, the lowest plasmon lies at 9.35 eV, where the mean ε₁ rises through zero and ε₂, with the free electrons' part, is 1.4.", "Up to 8 eV, the mean ε₂ of the transitions between bands has a local peak of 6.0 at 5.0 eV. It is already over 1 at 0.3 eV, the lowest energy that is looked at, so no onset is given. A clear window, in which it stays under 1 just above the plasmon, is looked for only where the plasmon lies under 5 eV.", "At 633 nm, by axis, ε is −14 + 19i across c and −16 + 7.6i along c. Depending on the polarisation, it reflects 70% across c and 82% along c, a contrast of 12 points.", "Between 0.5 and 5 eV, a small sphere of it in water absorbs with its most prominent peak at 3.80 eV, where its cross-section for each volume is 96 μm² per μm³ and ε is −2.0 + 2.9i for the polarisation that absorbs most. The sphere's plasmon needs ε₁ near −3.5 and a small ε₂.", "From 4.30 eV to 4.96 eV, ε₁ is negative for one polarisation and positive for another. But to count as hyperbolic it has to be larger in size than ε₂ in both, and no such range is 0.05 eV wide. Within that stretch it comes nearest at 4.56 eV, where ε is −1.4 + 4.6i across c and 1.3 + 4.2i along c."]}, "run_times": {"this_property": ["r²SCAN single point with independent-particle optics (8 atoms, 392 k-points, 196-point k-mesh for the optics, 113 bands, k·p interpolation between the k-points): 64 s on 4 vCPUs (AMD EPYC)."]}}